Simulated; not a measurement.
{"formula": "Li2ZnHfO4", "space_group": "I-4m2", "property": "effective masses", "method": {"name": "r²SCAN without spin–orbit coupling or phonons, as the bare bands' conductivity masses, averaged over each edge's carriers at 300 K", "program": "The DFT code and BoltzTraP2 26.3.1", "known_error": "In our tests against HSE06 with spin–orbit coupling, r²SCAN's mean masses were 8% off for the electrons of 12 semiconductors and 13% off for the holes of nine, which were mostly too light."}, "notes": ["A carrier's mass is the harmonic mean over directions.", "The distance to the next band is the least at one k-point, among the states within 0.1 eV of the edge.", "Values are capped at 50 mₑ. A heavier mass is only rough, and the interpolation's noise can make it far too light.", "Coordinates of k are in the reciprocal axes of the conventional cell.", "The remaining notes are on the crystal's structure and ground state.", "The gap in r²SCAN is typically 20 to 30% too narrow, by our tests."], "values": {"electron_mass_mₑ": 0.63, "electron_masses_by_direction_mₑ": {"in the ab plane": 0.42, "along c": 47}, "electron_density_of_states_mass_mₑ": 1.6, "effective_density_of_conduction_states_at_300_K_per_cm3": 5.2e+19, "conduction_bottom_at": "Γ", "distance_to_the_next_conduction_band_eV": 0.28, "hole_mass_mₑ": 0.96, "hole_masses_by_direction_mₑ": {"in the ab plane": 0.64, "along c": "over 50"}, "hole_density_of_states_mass_mₑ": 3.1, "effective_density_of_valence_states_at_300_K_per_cm3": 1.4e+20, "valence_top_at": "zone-boundary point k = (0.5, 0.5, 0.5)", "distance_to_the_next_valence_band_eV": 0.84}, "structure": {"cell": {"a": 4.185, "c": 8.997}, "sites": [["Li", "2a", 0, 0, 0], ["Li", "2c", 0, 0.5, 0.25], ["Zn", "2b", 0, 0, 0.5], ["Hf", "2d", 0, 0.5, 0.75], ["O", "4e", 0, 0, 0.2541], ["O", "4f", 0, 0.5, 0.52]], "relaxed_in": "r²SCAN", "starting_structure": "a calculated one from the Alexandria database"}, "ground_state": {"method": "r²SCAN", "program": "dft", "energy_above_hull_meV_per_atom": 46, "magnetic_order": "none"}, "notes_on_the_results": {"notes": ["Holes, whose edge lies at the zone-boundary point k = (0.5, 0.5, 0.5): 0.64 mₑ in the ab plane and 1000 along c, with a harmonic mean of 0.96. Their density-of-states mass, with all bands and valleys, is 3.13 mₑ. At the edge's own wavevector, the next band lies 0.89 eV lower. Among the states within 0.1 eV of the edge, that vertical distance falls to about 0.84 eV."]}, "run_times": {"this_property": ["r²SCAN single point with band energies, 6 runs (8 atoms, 128 k-points): from 8 s (bands at 66 k-points) to 30 s (bands at 320 k-points) on 4 vCPUs (Intel Xeon), summing to 1.9 min.", "BoltzTraP2, band interpolation and Boltzmann transport (8 atoms, 3 bands, 551 irreducible k-points): 20 s on 4 vCPUs (Intel Xeon).", "Together these used 8.7 vCPU-minutes."]}}